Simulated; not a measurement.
{"formula": "VRh6Pt", "space_group": "P4/mmm", "property": "optical response and colour of a metal", "method": {"name": "r²SCAN", "program": "dft", "known_error": "In our tests on 21 metals, its reflectance near 633 nm missed the measured one by 4 percentage points in the median, but by 19 to 28 in copper, TiN and AuAl₂, and in an earlier test by 38 in VN."}, "notes": ["The spectrum is that of independent particles, without local fields or spin–orbit coupling. The free electrons' damping isn't calculated, but taken as 0.1 eV. The transitions between bands are smeared by 0.1 eV, and their lifetimes, which would smooth peaks and dips, are left out.", "A reflectance is a flat surface's at normal incidence, and the colour is that of its mirror reflection in daylight. They and ε are means over polarisations. The film is free-standing and has that mean ε, and the sunlight is AM1.5G. The sphere is far smaller than the wavelength, and a value for a range is a mean over photon energy.", "The lowest plasmon is taken as the first energy at which ε₁ rises through zero with an ε₂ under 2, or under 5 if that zero is sharp. The strongest peak of energy loss can lie far higher. Over 8 eV ε₁ often grazes zero, so the plasmon can be many eV wide, and another zero could have counted. Its energy hasn't been tested against measurement."], "structure": {"cell": {"a": 5.4, "c": 3.783}, "sites": [["V", "1a", 0, 0, 0], ["Rh", "2f", 0, 0.5, 0], ["Rh", "4k", 0.2437, 0.2437, 0.5], ["Pt", "1c", 0.5, 0.5, 0]], "relaxed_in": "r²SCAN", "starting_structure": "a calculated one from the Alexandria database"}, "values": {"unscreened_plasma_energy_of_free_electrons_eV": 6.04, "least_unscreened_plasma_energy_over_polarisations_eV": 5.89, "polarisation_of_plasmon_and_onset": "none, as they are those of the mean ε", "lowest_plasmon_eV": 9.16, "interband_onset_eV": null, "reflectance_percent": {"450 nm": 76, "550 nm": 79, "633 nm": 79, "650 nm": 79}, "permittivity_at_633_nm": {"ε1": -33, "ε2": 45}, "interband_ε2": {"0.5 eV": 155, "0.75 eV": 102, "1 eV": 83, "1.25 eV": 66, "1.5 eV": 66, "2 eV": 42, "3 eV": 17, "5 eV": 4.6}, "plasmonic_quality_−ε1/ε2_at_633_nm": 0.74, "colour_CIELAB": {"L*": 91, "a*": 0, "b*": 2, "C*": 2}, "sunlight_absorbed_by_an_opaque_piece_percent": 21, "daylight_through_a_10_nm_film_percent": 9, "width_of_hyperbolic_range_eV": 0.0, "absorption_of_a_small_sphere_in_water_um2_per_um3": {"400 to 700 nm": 6.4, "700 to 1350 nm": 1.8}, "mean_interband_ε2_from_800_to_2500_nm": 88}, "ground_state": {"method": "r²SCAN", "program": "dft", "energy_above_hull_meV_per_atom": 41, "magnetic_order": "none"}, "notes_on_the_results": {"notes": ["The free electrons' plasma energy is 6.04 eV (6.1 across c and 5.9 along c). With the transitions between bands, the lowest plasmon lies at 9.16 eV, where the mean ε₁ rises through zero and ε₂, with the free electrons' part, is 1.5.", "The mean ε₂ of the transitions between bands is already over 1 at 0.3 eV, the lowest energy that is looked at, so no onset is given. A clear window, in which it stays under 1 just above the plasmon, is looked for only where the plasmon lies under 5 eV.", "At 633 nm, depending on the polarisation, it reflects 78% across c and 80% along c, a contrast of 2 points.", "The absorption of a small sphere of it in water has no strong, clear peak between 0.5 and 5 eV, but rises to 69 μm² per μm³ by 5 eV. The sphere's plasmon needs ε₁ near −3.5 and a small ε₂."]}, "run_times": {"this_property": ["r²SCAN single point with independent-particle optics (8 atoms, 512 k-points, 145 bands, k·p interpolation between the k-points): 2.3 min on 4 vCPUs (AMD EPYC)."]}}